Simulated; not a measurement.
{"what": "The passage of one Al atom through graphene with no defect, at 6% biaxial tension.", "series": ["Metals through graphene with no defect, at 6% biaxial tension (the metal changes)", "Al through graphene with no defect, under biaxial tension (the strain changes)"], "method": "Plane-wave PAW DFT in our DFT code, with a smooth cutoff about 390 eV, Gaussian smearing of 0.05 eV, a dipole correction and a search for lower electronic states at each minimum and top. Structures, and every value that names no other method, are from r²SCAN+rVV10 on a shifted 2×2 k-mesh, at its own lattice constant. The values of HSE06+rVV10, rev-vdW-DF2, RPBE are single points at those structures, and not their own minima or saddles. HSE06's rVV10 has our DFT code's own fitted damping. RPBE has no dispersion. Each value under energies includes the change that r²SCAN+rVV10 gave on a shifted 4×4 k-mesh. The periodic cell is neutral, with one guest, and the sheet free-standing, with no substrate, metal film or field. Energies are static, with no zero-point or thermal terms, and with collinear spin and no spin–orbit coupling.", "search": "The learned potential PET-MAD-S 1.6 proposed the structures: it dropped the atom on up to ten spots of each face (or of one, where they're alike) and put it at 16 random places in the sheet, all within 2.3 Å of the cell's middle, and relaxed 4 ways through, of which 1 had its minima relaxed in DFT. The minima and tops given here were then relaxed in r²SCAN+rVV10, with every atom free and the cell fixed, the tops by a climbing elastic band. The atom was also dropped on any of the usual sites that those lacked in r²SCAN+rVV10 itself. The path is the lowest over all those hops, which may be joined through copies by symmetry. Hops that looked far lower than the highest weren't climbed. No path was tried on which the atom stays behind in place of one of the sheet's, so a lower route may exist.", "lab_check": "The barriers are unchecked, as we found no measured one for a metal's passage through a known opening. Against related measurements, mostly on supported sheets or bulk crystals, r²SCAN+rVV10 missed two of our marks. Taking a top under the free atom's energy plus 0.3 eV as passable, it gave 4 of 5 reported outcomes (3 of them inferred with DFT's help), but not the only one that was blocked, Au at bilayer silica. For K on graphene it gave a binding 46% (0.46 eV) stronger, and a height just over 7% lower, than those on graphite, against marks of 25% and 7%. It met our marks on 6 bond lengths in graphene's holes (1.2% off on average; 4 are EXAFS fits of N-doped carbon powders) and on adatoms' sites and magnetism (5 of 6 right, but not Co's site).", "known_errors": "The search can miss a lower path or minimum. A second one, with other random starts and twice the effort, moved 5 of 58 random cases' barriers by over 0.1 eV: one down by 0.4 eV (53%), and four up by 8 to 14%. Another learned potential led DFT to a barrier over 0.1 eV lower in 2 of 27 (by 4 to 5%), and to such a deeper minimum in 1 of 28 (by 7% of its binding). Cells about twice as large moved 10 barriers by 0.05 eV on average (1.5% of their mean, but 45% of the smallest), and their binding energies by up to 7%, though the cases that depend most on the k-mesh weren't among them. In 4 cases VASP, on the same structures, differed by up to 0.02 eV in the barrier (at most 8%) and up to 0.13 eV in the binding energy (29% of that one).", "definitions": "A minimum counts if the guest has pulled none of the sheet's atoms from its place, or else only where no other was found. A landing is the lowest such one that an atom dropped from that side relaxed into, which can lie within the sheet, or at which the proposed paths stopped at over 0.5 Å from the middle on that side, if the way from there has the same top. A barrier is the path's top over that landing, so it leaves out the energy to get away again afterwards. The binding energy is the free atom's and the empty sheet's, less that of the deepest minimum that counts, which needn't lie on the path. A height is over the sheet's middle plane, as that lies about the atom. The solid metal is fcc Al.", "empty_sheet": {"cell": "C72", "unstrained_lattice_constant_A": 2.455, "faces_are_alike": true, "widest_straight_channel_radius_to_the_nuclei_A": 1.5, "buckling_A": 0.0, "cell_moment_muB": {"r²SCAN+rVV10": 0.0, "HSE06+rVV10": 0.0, "rev-vdW-DF2": 0.0, "RPBE": 0.0}, "work_function_of_the_upper_face_eV": 4.75}, "free_atom_moment_muB": {"r²SCAN+rVV10": 1.0, "HSE06+rVV10": 1.0, "rev-vdW-DF2": 1.0, "RPBE": 1.0}, "energies": {"barrier_from_above_eV": {"r²SCAN+rVV10": 5.49, "HSE06+rVV10": 5.63, "rev-vdW-DF2": 6.15, "RPBE": 6.39}, "binding_energy_eV": {"r²SCAN+rVV10": 1.54, "HSE06+rVV10": 1.61, "rev-vdW-DF2": 1.59, "RPBE": 1.13}, "top_over_the_free_atom_eV": {"r²SCAN+rVV10": 3.95, "HSE06+rVV10": 4.02, "rev-vdW-DF2": 4.56, "RPBE": 5.27}, "deepest_minimum_over_the_solid_metal_eV": {"r²SCAN+rVV10": 2.2}, "top_over_the_solid_metal_eV": {"r²SCAN+rVV10": 7.69}}, "agreement": {"barrier_from_above": "The 4 functionals span 0.90 eV (16% of r²SCAN+rVV10's value), and agree on the sign.", "binding_energy": "The 4 functionals span 0.48 eV (31% of r²SCAN+rVV10's value), and agree on the sign.", "top_over_the_free_atom": "The 4 functionals span 1.32 eV (33% of r²SCAN+rVV10's value), and agree on the sign."}, "rates": {"about": "log₁₀ of the passages a second of an atom at the upper landing, by Arrhenius's law with an assumed, and not calculated, attempt frequency of 10¹³ per second. It leaves out getting away on the far side, and the atom's leaving by easier ways.", "at_100_C": {"r²SCAN+rVV10": -61.1, "HSE06+rVV10": -63.0, "rev-vdW-DF2": -70.1, "RPBE": -73.3, "spread_in_decades": 12.2}, "at_400_C": {"r²SCAN+rVV10": -28.1, "HSE06+rVV10": -29.2, "rev-vdW-DF2": -33.0, "RPBE": -34.8, "spread_in_decades": 6.7}}, "landing_from_above": {"height_A": 2.1, "nearest_neighbours_A": {"C": [2.59, 2.59, 2.59, 2.59, 2.59, 2.59]}, "guest_hirshfeld_moment_muB": 0.0, "guest_bader_charge_e": 0.82, "largest_move_of_a_sheet_atom_A": 0.02, "cell_moment_muB": {"r²SCAN+rVV10": 0.0, "HSE06+rVV10": 0.79, "rev-vdW-DF2": 0.0, "RPBE": 0.0}, "about_the_moments": "On so coarse a k-mesh a hybrid can give a sheet with little or no gap a false moment.", "work_function_of_the_upper_face_eV": 4.02}, "top_of_the_path": {"height_A": 0.0, "nearest_neighbours_A": {"C": [1.82, 1.82, 1.94, 1.94, 2.09, 2.09]}, "guest_hirshfeld_moment_muB": 0.08, "guest_bader_charge_e": 2.41, "sheet_bonds_opened": ["C–C from 1.50 to 2.67 Å", "C–C from 1.50 to 2.88 Å"], "largest_move_of_a_sheet_atom_A": 0.84, "cell_moment_muB": {"r²SCAN+rVV10": 1.0, "HSE06+rVV10": 1.0, "rev-vdW-DF2": 1.0, "RPBE": 1.0}, "work_function_of_the_upper_face_eV": 4.73, "energy_of_bending_the_sheet_alone_eV": 9.99}, "path": {"about": "From above to below, in r²SCAN+rVV10, without the finer mesh. Energies count from the landing from above, and the images' include the smearing's entropy.", "steps": [{"minimum_eV": 0.0, "height_A": 2.1, "nearest_neighbours_A": {"C": [2.59, 2.59, 2.59, 2.59, 2.59, 2.59]}}, {"hop": "climbed", "top_eV": 5.33, "images_height_A": [2.1, 1.52, 0.74, 0.71, 0.0, -0.56, -1.1, -1.72, -2.1], "images_eV": [0.0, 3.26, 5.27, 5.26, 5.34, 5.27, 5.09, 1.66, 0.0], "images_cell_moment_muB": [0.0, 1.0, 1.0, 1.0, 1.0, 1.0, 1.0, 0.0, 0.0]}, {"minimum_eV": 0.0, "height_A": -2.1, "nearest_neighbours_A": {"C": [2.59, 2.59, 2.59, 2.59, 2.59, 2.59]}}]}, "structures": {"about": "Cartesian positions in Å, from r²SCAN+rVV10, of the guest and of 24 of the sheet's atoms about its way.", "cell": [[15.612, 0.0, 0.0], [-7.806, 13.521, 0.0], [0.0, 0.0, 14.0]], "empty": ["C 0.00 1.50 0.00", "C 1.30 0.75 0.00", "C -1.30 3.76 0.00", "C 0.00 3.00 0.00", "C 2.60 -3.00 0.00", "C 1.30 -0.75 0.00", "C 2.60 -1.50 0.00", "C 2.60 1.50 0.00", "C 3.90 0.75 0.00", "C 1.30 3.76 0.00", "C 2.60 3.00 0.00", "C 3.90 -0.75 0.00", "C -3.90 0.75 0.00", "C -2.60 -3.00 0.00", "C -1.30 -3.76 0.00", "C -3.90 -0.75 0.00", "C -2.60 -1.50 0.00", "C -2.60 1.50 0.00", "C -1.30 0.75 0.00", "C -2.60 3.00 0.00", "C 0.00 -3.00 0.00", "C 1.30 -3.76 0.00", "C -1.30 -0.75 0.00", "C 0.00 -1.50 0.00"], "landing_from_above": ["Al 0.00 0.00 2.09", "C 0.00 1.52 -0.01", "C 1.31 0.76 -0.01", "C -1.30 3.76 0.00", "C 0.00 3.02 0.00", "C 2.61 -3.01 0.00", "C 1.31 -0.76 -0.01", "C 2.61 -1.51 0.00", "C 2.61 1.51 0.00", "C 3.91 0.75 0.00", "C 1.30 3.76 0.00", "C 2.61 3.01 0.00", "C 3.91 -0.75 0.00", "C -3.91 0.75 0.00", "C -2.61 -3.01 0.00", "C -1.30 -3.76 0.00", "C -3.91 -0.75 0.00", "C -2.61 -1.51 0.00", "C -2.61 1.51 0.00", "C -1.31 0.76 -0.01", "C -2.61 3.01 0.00", "C 0.00 -3.02 0.00", "C 1.30 -3.76 0.00", "C -1.31 -0.76 -0.01", "C 0.00 -1.52 -0.01"], "top_of_the_path": ["Al -0.15 0.00 0.00", "C -0.02 2.02 0.50", "C 1.25 1.26 0.43", "C -1.32 3.99 0.12", "C 0.00 3.39 0.20", "C 2.61 -3.17 -0.11", "C 1.25 -1.26 -0.43", "C 2.56 -1.69 -0.18", "C 2.56 1.69 0.18", "C 3.84 0.76 0.04", "C 1.32 3.99 0.10", "C 2.61 3.17 0.11", "C 3.84 -0.76 -0.04", "C -3.84 0.77 0.08", "C -2.61 -3.19 -0.14", "C -1.32 -3.99 -0.12", "C -3.84 -0.77 -0.08", "C -2.56 -1.73 -0.28", "C -2.56 1.73 0.28", "C -1.27 1.29 0.64", "C -2.61 3.19 0.14", "C 0.00 -3.39 -0.20", "C 1.32 -3.99 -0.10", "C -1.27 -1.29 -0.64", "C -0.02 -2.02 -0.50"]}, "run_times": ["relaxation with r²SCAN+rVV10 in our DFT code (2 atoms): 4 s on 8 vCPUs (AMD EPYC).", "starting structures, relaxed by the learned potential PET-MAD-S 1.6 (72 atoms): 51 s on 4 vCPUs (AMD EPYC).", "r²SCAN+rVV10 relaxations in our DFT code, with searches for lower electronic states, 6 runs (72 to 73 atoms): 77 to 190 s each on 16 vCPUs (AMD EPYC).", "a search for resting places and paths, by the learned potential PET-MAD-S 1.6 (73 atoms): 298 s on 8 vCPUs (AMD EPYC).", "r²SCAN+rVV10 climbing elastic band in our DFT code, with a search for lower electronic states at its top, 2 runs (73 atoms): 526 to 1,451 s each on 16 vCPUs (AMD EPYC).", "single points in our DFT code, with searches for lower electronic states, by r²SCAN+rVV10, rev-vdW-DF2, RPBE, 4 runs (1 to 73 atoms): 145 to 505 s each on 16 vCPUs (AMD EPYC).", "HSE06+rVV10 single point in our DFT code, started from r²SCAN+rVV10's, with searches for lower electronic states, 4 runs (1 to 73 atoms): 21 to 33 s each on one H200.", "single points in our DFT code, with searches for lower electronic states, by r²SCAN+rVV10 (72 atoms): 122 s on 16 vCPUs (AMD EPYC).", "r²SCAN+rVV10 relaxation of the solid metal in our DFT code (1 atoms): 6 s on 8 vCPUs (AMD EPYC)."]}